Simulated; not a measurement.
{"formula": "C28H24CoN18", "space_group": "P-1", "property": "band gap and magnetic moments under pressure", "method": {"name": "r²SCAN+rVV10, from cells of slightly less and more volume with the shape and atoms relaxed, at 0 K", "program": "dft", "known_error": "In our tests of r²SCAN on nine mostly stiff crystals without moments, the gap's dE/d ln V was on average 1.0 eV from the measured one and its dE/dP 7 meV per GPa, though a soft crystal's error per GPa can be many times that, and those tests say nothing of a magnet's slopes."}, "notes": ["Its molecules, chains or layers are only weakly bound to one another, so the modulus, and any slope per GPa, is rough.", "The remaining notes are on the crystal's structure and ground state.", "Without a U, the gap in r²SCAN+rVV10 of a compound with moments on an open d shell can be several times too narrow.", "r²SCAN+rVV10 can choose the wrong magnetic order, or give one to a crystal that really has none."], "caution": "Some of these results are doubtful; see the notes after them.", "structure": {"cell": {"a": 8.157, "b": 9.213, "c": 9.44, "alpha": 93.86, "beta": 94.48, "gamma": 98.01}, "sites": [["Co", "1a", 0, 0, 0], ["C", "2i", 0.0797, 0.9966, 0.334], ["C", "2i", 0.1631, 0.342, 0.0188], ["C", "2i", 0.1441, 0.3984, 0.4108], ["C", "2i", 0.1879, 0.3526, 0.544], ["C", "2i", 0.2047, 0.5392, 0.3774], ["C", "2i", 0.23, 0.8705, 0.2199], ["C", "2i", 0.2313, 0.7976, 0.8465], ["C", "2i", 0.2896, 0.4496, 0.6435], ["C", "2i", 0.31, 0.6362, 0.4753], ["C", "2i", 0.3364, 0.0215, 0.8545], ["C", "2i", 0.3405, 0.5602, 0.0513], ["C", "2i", 0.351, 0.5914, 0.6108], ["C", "2i", 0.3854, 0.7833, 0.4296], ["C", "2i", 0.4588, 0.692, 0.7243], ["N", "2i", 0.1122, 0.218, 0.0271], ["N", "2i", 0.113, 0.9554, 0.1997], ["N", "2i", 0.1688, 0.9418, 0.4346], ["N", "2i", 0.2018, 0.48, 0.0029], ["N", "2i", 0.2044, 0.9309, 0.8937], ["N", "2i", 0.2639, 0.8614, 0.359], ["N", "2i", 0.3727, 0.809, 0.7828], ["N", "2i", 0.4414, 0.9517, 0.7867], ["N", "2i", 0.4571, 0.6476, 0.0888], ["H", "2i", 0.0137, 0.9358, 0.6414], ["H", "2i", 0.0637, 0.3245, 0.3323], ["H", "2i", 0.1423, 0.2424, 0.5707], ["H", "2i", 0.1546, 0.6947, 0.8588], ["H", "2i", 0.1689, 0.5743, 0.2735], ["H", "2i", 0.2936, 0.8175, 0.1399], ["H", "2i", 0.3242, 0.4153, 0.748], ["H", "2i", 0.3563, 0.1393, 0.8774], ["H", "2i", 0.448, 0.8566, 0.5187], ["H", "2i", 0.4287, 0.2517, 0.3142], ["H", "2i", 0.4757, 0.7664, 0.3527], ["H", "2i", 0.4961, 0.6294, 0.8123]], "relaxed_in": "r²SCAN+rVV10", "starting_structure": "a measured one from the Crystallography Open Database"}, "values": {"gap_slope_with_pressure_meV_per_GPa": -24.1, "gap_slope_with_log_volume_eV": 0.36, "least_direct_gap_slope_with_log_volume_eV": 0.37, "log_moment_slope_with_log_volume": null, "hydrostatic_bulk_modulus_GPa": 15.1}, "ground_state": {"method": "r²SCAN+rVV10", "program": "dft", "energy_above_hull_meV_per_atom": 241, "band_gap_eV": 1.66, "magnetic_order": "ferromagnetic", "kind_of_order_is_decided_in_this_method": false}, "notes_on_the_results": {"notes": ["With 2% less and more volume (steps of 0.02 in ln V), and the shape and atoms relaxed, in the same magnetic order, the pressure changes by +0.32 and −0.29 GPa, which is a bulk modulus of 15.1 GPa. Each 1% of volume changes a by 0.83%, b by −0.14% and c by 0.29%, and the angles too.", "The r²SCAN+rVV10 gap changes by −9 meV when squeezed and by +6 meV when stretched, so dE/d ln V is 0.36 eV and dE/dP is −24.1 meV per GPa.", "The gap stays direct, so the least direct gap has nearly the same slope.", "The moments are too weak for a slope, at 0.044 μB per atom. From the squeezed cell to the stretched one, the integral of the spin density's size is 0.044, 0.044 and 0.044 μB per atom.", "A slope of under 1 eV in the volume is within the method's error, so even its sign is unsure.", "The remaining notes are on the crystal's structure and ground state.", "The magnetic order is undecided, since the lowest states are too close to rank with confidence. The spins lie 8.2 Å or more apart and hardly couple, so they would be paramagnetic at all but the lowest temperatures."]}, "run_times": {"this_property": ["r²SCAN+rVV10 relaxation in a fixed cell, 11 runs (71 atoms, 60 k-points, spin-polarised): from 1.9 min (1 step) to 12 min (11 steps) on 16 vCPUs (Intel Xeon), summing to 78 min.", "r²SCAN+rVV10 single point with band energies, 3 runs (71 atoms, 60 k-points, spin-polarised): from 1.8 min to 2.8 min (both of those: bands at 68 k-points) on 16 vCPUs (Intel Xeon), summing to 7.0 min.", "Together these used 23 vCPU-hours."]}}